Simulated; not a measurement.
{"material": "amorphous SiO₂/largely crystalline HfO₂ with an oxide layer of B", "family": "dipole layers between amorphous silica and largely crystalline hafnia", "design": {"dopant": "B", "codopant": null, "share": 50}, "added_cations_1e14_per_cm2": {"B": 7.26}, "method": "Learned potentials made this structure. NEP89 quenched the two films, and PET-MAD relaxed them, and then, with every mass set to 25 u, melted the middle of the stack at 5000 K, held it at 3200 K for 4.5 ps, cooled it to 1400 K in 9 ps and then to 100 K, and relaxed it. r²SCAN at 500 eV (PAW, Γ point, dipole correction) then relaxed it for up to 12 steps, towards 0.12 eV/Å. Atoms tagged 0 stayed where the potentials put them, and those tagged 2 moved as one body. A threshold shift is the vacuum step of a blank, which is the same stack with a layer of HfO₂, less this stack's.", "check_against_measurements": "This method missed its check: for six elements, differences between mean shifts were 0.32 V off, where 0.25 was allowed and predicting no change gives 0.44. That supports a large change's direction, and not its size. The other quantities are unchecked. No measured shift was compared for B.", "limits": "There is no silicon channel, gate metal or fixed charge, and the layer was put at the interface by hand. The potentials have no explicit long-range electrostatics. PET-MAD's energies favour large dipoles more than r²SCAN's do, so it probably exaggerates differences between layers. The slab's free faces can set its gap.", "note": "This is one small glass. Its step scatters by about 0.8 V from glass to glass, so only the mean of many is a prediction. A state's shares are as the DFT code divides it among the atoms, and another division would give other shares.", "caution": "Some of these results are doubtful; see the notes after them.", "zero_of_the_shifts": "The blank only adds HfO₂ to HfO₂, which should shift nothing, yet its vacuum step lies 0.26 ± 0.05 V from that of the stack with no layer, for an unknown cause. So the zero of these shifts is unsure by about that much, and those from the blank were mostly more negative than the measured ones. This layer's mean shift is negative from the blank and positive from the stack with no layer, so the calculation doesn't show which way it moves a threshold.", "threshold_shift_of_all_cells_V": {"mean": -0.07, "standard_error": 0.08, "cells": 127, "mean_from_the_stack_with_no_layer": 0.189}, "r2SCAN": {"vacuum_step_hafnia_less_silica_eV": -1.171, "slab_gap_eV": 4.263, "highest_filled_state_shares": {"O": 0.95, "Si": 0.0, "Hf": 0.04, "B": 0.01}, "lowest_empty_state_shares": {"O": 0.39, "Si": 0.0, "Hf": 0.61, "B": 0.0}, "threshold_shift_V": -0.125, "largest_force_left_eV_per_angstrom": 0.088, "dopants": {"B": {"effective_coordination_number": 2.85, "oxygen_bond_angstrom": 1.355, "share_of_its_oxygens_on_Si": 0.43, "share_of_its_oxygens_on_Hf": 0.57}}, "Si_O_Si_bridges": 42, "oxygens_on_one_Si": 12, "O_O_bonds": 0}, "structure_from_the_learned_potentials": {"cell_angstrom": [10.5, 10.5, 28.0], "elements": "O O Si O O O O Si O O O Si O O O Si O Si Si O O O O O O O Si O Si Si O O O Si O O Si O Si O Si O O O O Si O O Si O Si O O O O Si O O Si O O Si Si O O Si Si O Si Si O O O O Hf O O O O O O O O O Hf Hf O Hf Hf O O Hf O Hf O O O Hf O Hf Hf O O O O O O Hf Hf O O O Hf Hf O O Hf O Hf O O Hf O O O Hf O O O O Hf Hf O Hf O O O Hf O O O O Hf Hf O B O O B O O O B O O O B B O O B B B O", "tags": "10001001100001100100101100100110101011111001100111110011100001001111001122121112221222121112211211212121222122111212121122221221111222112111212111111111111111111111", "positions_angstrom": [[6.424, 9.131, 9.692], [10.329, 9.98, 5.247], [3.38, 1.358, 5.95], [6.757, 5.049, 8.144], [0.899, 9.499, 9.634], [6.169, 8.656, 5.447], [4.841, 9.188, 7.629], [3.347, 7.784, 10.895], [5.164, 4.675, 12.925], [3.032, 5.545, 5.022], [8.821, 7.913, 5.323], [7.364, 7.682, 5.99], [7.902, 3.769, 6.175], [8.074, 7.384, 10.217], [3.196, 1.699, 10.107], [0.332, 0.782, 6.065], [10.494, 8.426, 7.355], [4.221, 2.027, 8.93], [10.331, 9.633, 8.444], [9.469, 2.91, 8.171], [8.675, 1.75, 10.436], [4.723, 3.605, 8.771], [5.51, 5.572, 10.39], [5.326, 0.844, 9.159], [10.488, 4.592, 6.467], [1.016, 7.548, 5.056], [9.719, 2.861, 9.818], [3.54, 8.05, 5.684], [9.413, 3.357, 6.61], [5.394, 5.944, 11.961], [9.515, 4.204, 10.811], [0.295, 0.471, 7.669], [0.705, 2.329, 10.075], [10.304, 8.426, 5.725], [2.759, 6.586, 9.915], [1.853, 0.997, 5.63], [0.749, 8.49, 10.88], [6.778, 6.585, 12.449], [1.951, 1.999, 11.058], [7.964, 2.598, 12.804], [1.835, 4.027, 13.156], [9.912, 2.078, 5.743], [6.963, 6.157, 5.687], [6.696, 3.312, 10.443], [1.072, 5.051, 9.035], [3.625, 4.202, 5.788], [1.872, 6.428, 7.187], [2.096, 8.376, 11.734], [7.709, 8.447, 9.059], [3.933, 9.038, 10.059], [5.982, 4.378, 9.432], [9.098, 4.504, 13.525], [3.558, 1.579, 7.557], [3.666, 2.724, 5.098], [4.612, 0.311, 13.33], [5.062, 9.735, 9.132], [4.298, 7.12, 12.004], [4.324, 0.111, 5.483], [2.386, 6.914, 5.704], [5.187, 4.408, 6.156], [7.48, 7.823, 7.59], [8.011, 7.386, 11.837], [4.714, 9.126, 6.028], [2.556, 3.998, 7.012], [10.156, 9.145, 11.819], [9.819, 5.076, 12.176], [7.392, 2.151, 11.348], [3.123, 7.347, 15.764], [6.7, 4.818, 6.533], [1.29, 4.928, 7.423], [9.348, 6.601, 12.223], [8.827, 9.612, 8.979], [6.355, 5.747, 22.914], [1.105, 8.501, 21.153], [1.03, 1.004, 14.09], [1.097, 5.773, 20.962], [0.888, 5.185, 12.555], [7.832, 10.439, 16.884], [6.397, 0.962, 11.828], [4.609, 8.503, 21.141], [4.608, 0.528, 20.956], [6.356, 0.497, 22.909], [9.436, 1.783, 18.328], [2.853, 5.748, 22.908], [9.858, 9.621, 21.451], [8.103, 1.784, 22.546], [2.401, 7.022, 18.457], [8.104, 7.033, 22.543], [0.865, 8.531, 18.957], [4.984, 2.129, 17.005], [2.688, 1.562, 18.468], [4.605, 1.786, 22.54], [4.604, 3.252, 21.151], [4.536, 0.816, 18.713], [6.436, 5.086, 19.332], [9.855, 8.186, 22.978], [2.563, 0.84, 15.254], [7.963, 0.498, 18.816], [6.353, 8.188, 22.965], [4.585, 5.63, 18.798], [4.605, 7.038, 22.535], [1.409, 5.611, 16.404], [6.353, 2.938, 22.975], [7.063, 3.227, 17.155], [1.101, 3.249, 21.15], [9.852, 5.744, 22.914], [8.111, 8.498, 21.153], [9.037, 3.468, 17.07], [9.85, 4.368, 21.443], [9.852, 2.936, 22.971], [6.206, 9.537, 19.193], [9.781, 4.475, 19.29], [8.322, 6.017, 18.846], [2.852, 4.369, 21.443], [9.797, 9.709, 19.321], [2.858, 8.188, 22.964], [3.328, 8.655, 17.434], [9.858, 0.496, 22.922], [0.913, 1.393, 17.661], [10.268, 6.915, 18.72], [2.852, 2.937, 22.97], [2.858, 9.62, 21.44], [8.11, 0.522, 20.965], [4.606, 5.773, 20.958], [8.767, 5.356, 17.043], [1.103, 1.784, 22.542], [2.859, 0.496, 22.907], [2.864, 4.58, 19.282], [2.479, 3.313, 11.861], [7.421, 7.706, 18.364], [8.403, 0.703, 15.241], [6.355, 4.369, 21.445], [8.101, 3.245, 21.151], [1.102, 7.035, 22.542], [6.636, 0.693, 14.281], [4.668, 2.928, 14.434], [8.102, 5.772, 20.962], [1.086, 5.21, 18.504], [5.054, 7.623, 18.237], [3.026, 9.5, 19.3], [1.1, 0.526, 20.962], [1.42, 9.5, 17.31], [6.362, 9.621, 21.44], [4.51, 1.105, 15.233], [0.446, 7.029, 10.185], [4.316, 4.063, 13.818], [0.948, 2.939, 13.971], [6.356, 1.552, 19.138], [6.247, 8.291, 18.582], [0.677, 3.373, 17.375], [10.399, 1.026, 15.863], [9.561, 10.342, 13.74], [5.886, 0.622, 13.071], [8.603, 2.783, 15.069], [8.027, 8.82, 12.656], [4.983, 4.487, 17.249], [5.705, 3.318, 17.141], [9.236, 9.447, 12.74], [1.535, 0.892, 12.158], [4.504, 10.182, 16.928], [1.448, 6.225, 9.7], [2.297, 6.455, 16.0], [8.533, 3.325, 13.786], [3.058, 4.639, 14.017]]}, "structure_after_r2SCAN": {"cell_angstrom": [10.5, 10.5, 28.0], "elements": "O O Si O O O O Si O O O Si O O O Si O Si Si O O O O O O O Si O Si Si O O O Si O O Si O Si O Si O O O O Si O O Si O Si O O O O Si O O Si O O Si Si O O Si Si O Si Si O O O O Hf O O O O O O O O O Hf Hf O Hf Hf O O Hf O Hf O O O Hf O Hf Hf O O O O O O Hf Hf O O O Hf Hf O O Hf O Hf O O Hf O O O Hf O O O O Hf Hf O Hf O O O Hf O O O O Hf Hf O B O O B O O O B O O O B B O O B B B O", "tags": "10001001100001100100101100100110101011111001100111110011100001001111001122121112221222121112211211212121222122111212121122221221111222112111212111111111111111111111", "positions_angstrom": [[6.424, 9.125, 9.691], [10.329, 9.98, 5.247], [3.38, 1.358, 5.95], [6.757, 5.049, 8.144], [0.905, 9.499, 9.625], [6.169, 8.656, 5.447], [4.841, 9.188, 7.629], [3.344, 7.809, 10.895], [5.109, 4.676, 12.895], [3.032, 5.545, 5.022], [8.821, 7.913, 5.323], [7.364, 7.682, 5.99], [7.902, 3.769, 6.175], [8.04, 7.316, 10.156], [3.224, 1.7, 10.103], [0.332, 0.782, 6.065], [10.494, 8.426, 7.355], [4.236, 2.026, 8.919], [10.331, 9.633, 8.444], [9.469, 2.91, 8.171], [8.716, 1.752, 10.41], [4.723, 3.605, 8.771], [5.479, 5.573, 10.373], [5.344, 0.846, 9.122], [10.488, 4.592, 6.467], [1.016, 7.548, 5.056], [9.734, 2.883, 9.795], [3.54, 8.05, 5.684], [9.413, 3.357, 6.61], [5.365, 5.941, 11.944], [9.508, 4.219, 10.779], [0.295, 0.471, 7.669], [0.737, 2.383, 9.97], [10.304, 8.426, 5.725], [2.759, 6.605, 9.916], [1.853, 0.997, 5.63], [0.747, 8.492, 10.87], [6.772, 6.538, 12.42], [1.938, 2.018, 10.986], [7.94, 2.557, 12.762], [1.768, 4.009, 13.119], [9.912, 2.078, 5.743], [6.963, 6.157, 5.687], [6.733, 3.338, 10.408], [1.084, 5.06, 9.031], [3.625, 4.202, 5.788], [1.872, 6.428, 7.187], [2.087, 8.383, 11.734], [7.703, 8.438, 9.052], [3.929, 9.056, 10.053], [5.976, 4.389, 9.422], [8.988, 4.544, 13.446], [3.558, 1.579, 7.557], [3.666, 2.724, 5.098], [4.543, 0.171, 13.022], [5.066, 9.739, 9.128], [4.304, 7.145, 11.995], [4.324, 0.111, 5.483], [2.386, 6.914, 5.704], [5.187, 4.408, 6.156], [7.48, 7.823, 7.59], [7.971, 7.355, 11.772], [4.714, 9.126, 6.028], [2.556, 3.998, 7.012], [10.141, 9.125, 11.805], [9.78, 5.102, 12.139], [7.406, 2.145, 11.279], [2.512, 7.473, 15.392], [6.7, 4.818, 6.533], [1.29, 4.928, 7.423], [9.33, 6.632, 12.188], [8.832, 9.596, 8.998], [5.92, 5.764, 22.594], [0.67, 8.518, 20.834], [0.863, 0.947, 13.911], [0.662, 5.791, 20.643], [0.833, 5.191, 12.552], [7.555, 10.44, 16.607], [6.404, 0.944, 11.672], [4.174, 8.52, 20.822], [4.173, 0.545, 20.637], [5.921, 0.514, 22.59], [9.018, 1.822, 18.161], [2.418, 5.766, 22.588], [9.423, 9.638, 21.132], [7.668, 1.801, 22.227], [1.938, 7.056, 18.053], [7.669, 7.05, 22.224], [0.47, 8.562, 18.655], [4.599, 2.093, 16.713], [2.331, 1.568, 18.222], [4.17, 1.803, 22.221], [4.169, 3.269, 20.832], [4.189, 0.818, 18.419], [6.011, 5.134, 19.021], [9.42, 8.203, 22.659], [2.45, 0.498, 14.861], [7.576, 0.491, 18.526], [5.918, 8.206, 22.646], [4.183, 5.644, 18.454], [4.17, 7.055, 22.216], [0.882, 5.665, 16.069], [5.918, 2.955, 22.656], [6.668, 3.2, 16.871], [0.666, 3.266, 20.831], [9.417, 5.761, 22.594], [7.676, 8.515, 20.834], [8.612, 3.578, 17.017], [9.415, 4.385, 21.124], [9.417, 2.953, 22.652], [5.735, 9.563, 18.89], [9.294, 4.516, 18.958], [7.887, 6.173, 18.555], [2.417, 4.386, 21.124], [9.383, 9.733, 19.014], [2.423, 8.205, 22.645], [2.867, 8.73, 17.054], [9.423, 0.513, 22.603], [0.508, 1.439, 17.552], [9.835, 6.955, 18.468], [2.418, 2.954, 22.651], [2.423, 9.638, 21.12], [7.676, 0.539, 20.646], [4.171, 5.79, 20.639], [8.244, 5.443, 16.785], [0.668, 1.802, 22.223], [2.424, 0.514, 22.588], [2.444, 4.635, 18.968], [2.427, 3.327, 11.813], [6.941, 7.792, 17.973], [8.243, 0.783, 15.065], [5.92, 4.387, 21.126], [7.666, 3.262, 20.832], [0.667, 7.052, 22.223], [6.474, 0.677, 14.112], [4.471, 2.793, 14.164], [7.667, 5.79, 20.642], [0.679, 5.265, 18.205], [4.576, 7.649, 17.898], [2.567, 9.455, 18.984], [0.666, 0.543, 20.642], [0.988, 9.565, 17.026], [5.927, 9.638, 21.121], [4.351, 0.963, 14.945], [0.445, 7.031, 10.176], [4.211, 4.02, 13.702], [0.885, 2.899, 13.896], [5.977, 1.575, 18.856], [5.754, 8.338, 18.227], [0.295, 3.41, 17.202], [10.24, 1.043, 15.697], [9.384, 10.416, 13.567], [5.807, 0.561, 12.859], [8.458, 2.857, 15.007], [7.936, 8.835, 12.489], [4.588, 4.458, 16.942], [5.312, 3.289, 16.84], [9.132, 9.468, 12.606], [1.435, 0.893, 12.013], [4.233, 10.122, 16.675], [1.454, 6.234, 9.694], [1.708, 6.534, 15.686], [8.444, 3.365, 13.723], [2.988, 4.641, 13.963]]}, "notes_on_the_results": {"known_limit": "The melt's height was fixed by an assumed volume for each oxide, mostly near its crystal's, so the added thickness largely repeats that input, and says little about which volumes suit a glass. Also, the blank's own HfO₂ opens about two Si–O–Si bridges a cell, and leaves about four more oxygens on one Si, so a gain in bridges against the blank needn't mean that a layer makes any. "}, "run_times": ["melt and quench of 2 cells with the learned potential PET-MAD, 64 runs (164 atoms): 2,351 to 4,803 s each on 4 vCPUs (AMD EPYC, Intel Xeon).", "r²SCAN relaxation, 128 runs (164 atoms): 96 to 655 s each on 16 vCPUs (AMD EPYC, Intel Xeon).", "HSE06 single point, 4 runs (164 atoms): 414 to 902 s each on 16 vCPUs (AMD EPYC, Intel Xeon)."]}